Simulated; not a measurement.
{"formula": "LaZrSbO6", "space_group": "P-31c", "property": "large polarons", "method": {"name": "r²SCAN, by Fröhlich's model and Feynman's solution of it, from the band masses, the Born charges and the vibrations at Γ", "program": "dft", "known_error": "In our tests on six simple semiconductors and halides, the electrons' coupling lay within 20% of the value that follows from measurements in five (listed by Devreese, arXiv:cond-mat/0004497) and was half of it in CuCl (whose measured phonon we took from memory), and holes, edges of d or f bands and compounds of Pb, Bi or Po weren't tested."}, "notes": ["Spin–orbit coupling is left out. Where an edge is made of the levels of Sb, other than s levels, it can change that carrier's mass severalfold, and the other values change with the mass.", "Masses are in electron masses, at the polar phonons' energy from each band edge, and α is the Fröhlich coupling. The model leaves out short-range forces, which can trap a carrier whatever its α.", "The remaining notes are on the crystal's structure and ground state.", "The gap in r²SCAN is typically 20 to 30% too narrow, by our tests."], "structure": {"cell": {"a": 5.422, "c": 10.268}, "sites": [["La", "2b", 0, 0, 0], ["Zr", "2c", "1/3", "2/3", 0.25], ["Sb", "2d", "2/3", "1/3", 0.25], ["O", "12i", 0.0158, 0.3753, 0.6422]], "relaxed_in": "r²SCAN", "starting_structure": "a calculated one from the Alexandria database"}, "values": {"electron_frohlich_coupling": 3.12, "electron_polaron_binding_meV": 198, "electron_polaron_mass_m_e": 2.1, "hole_frohlich_coupling": 6.15, "hole_polaron_binding_meV": null, "hole_polaron_mass_m_e": null, "mean_longitudinal_polar_phonon_meV": 62}, "ground_state": {"method": "r²SCAN", "program": "dft", "energy_above_hull_meV_per_atom": 48, "magnetic_order": "none"}, "notes_on_the_results": {"notes": ["ε∞ is 3.88 and ε₀ is 18.1, and 1/ε∞ − 1/ε₀, as a mean over directions, is 0.203. The longitudinal polar modes that screen most lie between 19 and 86 meV. One mean stands for them only roughly.", "Electrons, at Γ: the conductivity mass is 0.97, and α uses ⟨√m⟩² = 0.95. Summed over the polar modes, α is 3.12, and with a mean phonon of 61 meV the length √(ħ/2mω) is 8.1 Å. The polaron is bound by 198 meV, and its mass is 2.1. With the band's anisotropy, the coupling adds to the polaron's mass, to first order, as α = 3.56 would in a round band. By direction and band, the masses run from about 0.58 to 3.2 or more, so one mass stands for them only roughly.", "Holes, at M: the conductivity mass is 5.9, and α uses ⟨√m⟩² = 3.8. Summed over the polar modes, α is 6.15, and with a mean phonon of 61 meV the length √(ħ/2mω) is 4.0 Å. The polaron is bound by 424 meV, and its mass is 47. By direction and band, the masses run from about 2.6 to 9.6 or more, so one mass stands for them only roughly. The polaron's binding and mass count as no value, since so strongly coupled a carrier may well trap itself and hop, which a large polaron's model doesn't describe. Many carriers would lie further from the edge than the band was followed, so the conductivity mass and the polaron's mass are rough. Another valley at Γ, 0.09 eV further from the gap, is left out.", "Each band within 0.12 eV of an edge is calculated out to 0.4 Å⁻¹ from it, and interpolated smoothly between the calculated directions. The conductivity mass is from the carriers' mean squared speed in those bands, by Boltzmann's weights. Their kT is set to two fifths of the phonons' energy, so that a parabolic band's current would be carried at that energy.", "For the coupling and the range of masses, a band is taken as a parabola in each direction, which understates α and the polaron's mass where it flattens further out. Where it doesn't reach the phonons' energy, the parabola is fitted where it comes nearest to that, and is rough. In the coupling, a split-off band counts by its Boltzmann factor at 300 K, or is left out if it's over 0.04 eV away and flat in some direction. A polaron's mass is the conductivity mass times the factor that Feynman's whole solution gives for the ellipsoid that best fits its band."]}, "run_times": {"this_property": ["r²SCAN DFPT Γ-point phonons, permittivity and Born charges with their ground state (18 atoms, 48 k-points, further k-points of its own for the field's response): 52 s on 16 vCPUs (Intel Xeon).", "r²SCAN single point with band energies, 2 runs (18 atoms, 48 k-points): 13 s (bands at 56 k-points) and 17 s (bands at 98 k-points) on 16 vCPUs (Intel Xeon).", "r²SCAN single point with band energies, 3 runs (18 atoms, 48 k-points): from 15 s (bands at 1 k-point) to 15 s (bands at 3 k-points) on 4 vCPUs (Intel Xeon), summing to 45 s.", "Together these used 25 vCPU-minutes."]}}